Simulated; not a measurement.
{"formula": "Ba6Sr5", "space_group": "Immm", "property": "a calculation that gave no result", "of": {"calculation": "Bader's analysis"}, "method": {"name": "Bader's analysis, for the crystal as relaxed in r²SCAN", "program": "dft"}, "caution": "The crystal's structure or ground state is in some doubt; see the notes after the results.", "structure": {"cell": {"a": 7.014, "b": 11.261, "c": 17.628}, "sites": [["Ba", "4g", 0, 0.3122, 0], ["Ba", "8l", 0, 0.1971, 0.3533], ["Sr", "2b", 0, 0.5, 0.5], ["Sr", "4i", 0, 0, 0.1397], ["Sr", "4j", 0.5, 0, 0.2825]], "relaxed_in": "r²SCAN", "starting_structure": "a calculated one from the Alexandria database"}, "ground_state": {"method": "r²SCAN", "program": "dft", "energy_above_hull_meV_per_atom": 55, "magnetic_order": "antiferromagnetic"}, "notes_on_the_results": {"notes": ["The DFT code has no result, since this run didn't finish.", "The remaining notes are on the crystal's structure and ground state.", "Only some starts reach its moments, and DFT often gives such a metal moments that the real one lacks, so this one's may not be real.", "In its magnetic order, a distortion strains the crystal by up to 0.2% and shifts atoms by up to 0.05 Å, which is averaged out in the structure that is given."]}, "run_times": {"this_calculation": ["r²SCAN single point with Bader charges, unfinished (44 atoms, 64 k-points, spin-polarised): 5.0 h on 16 vCPUs (AMD EPYC)."]}}